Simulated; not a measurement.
{"formula": "Ni3Pd2AuSe8", "space_group": "R3m", "property": "electric field gradients and quadrupole couplings", "method": {"name": "r²SCAN", "program": "our DFT code", "known_error": "These runs use our DFT code's usual PAW data, as the ground state did."}, "notes": ["The gradients are for atoms at rest. Vzz is the tensor's principal value of largest size. A coupling is the size of eQVzz/h, for the isotope's tabulated quadrupole moment Q (Stone, IAEA, INDC(NDS)-0833, 2021). A site's number counts its element's sites in the structure's order.", "Spin–orbit coupling is left out, which can move the gradients at and beside Au. In our tests it moved some heavy elements' by next to nothing, and Bi's in Bi₂Se₃ by over half.", "The gradients are those of the magnetic state, whose order, uneven filling of the orbitals or slight distortion can give a site a gradient or an asymmetry that the structure's symmetry forbids. Where it makes a site's atoms differ, the largest is given. An NQR line leaves out the hyperfine field of that order, which would split it.", "The remaining notes are on the crystal's structure and ground state.", "Without a U, r²SCAN can turn an insulating sulfide or selenide with moments into a metal, as r²SCAN did GaV₄S₈ in our tests, though most such metals had no gap in HSE06 either."], "caution": "Some of these results are doubtful; see the notes after them.", "structure": {"cell": {"a": 7.225, "c": 18.318}, "sites": [["Ni", "9b", 0.1652, 0.8348, 0], ["Pd", "3a", 0, 0, 0.166], ["Pd", "3a", 0, 0, 0.7955], ["Au", "3a", 0, 0, 0.5345], ["Se", "3a", 0, 0, 0.3988], ["Se", "3a", 0, 0, 0.9311], ["Se", "9b", 0.1494, 0.8506, 0.2585], ["Se", "9b", 0.1813, 0.8187, 0.7421]], "relaxed_in": "r²SCAN", "starting_structure": "a calculated one from the Alexandria database"}, "values": {"sites": {"Ni": {"Vzz_1e21_V_per_m2": -1.14, "asymmetry": 0.47, "isotope": "61Ni", "quadrupole_coupling_size_MHz": 4.48, "highest_NQR_line_MHz": 2.32}, "Pd1": {"Vzz_1e21_V_per_m2": null}, "Pd2": {"Vzz_1e21_V_per_m2": null}, "Au": {"Vzz_1e21_V_per_m2": -8.63, "asymmetry": 0.0, "Vzz_axis": "along c (towards a neighbouring Se)", "isotope": "197Au", "quadrupole_coupling_size_MHz": 114, "highest_NQR_line_MHz": 57.1}, "Se1": {"Vzz_1e21_V_per_m2": 5.36, "asymmetry": 0.0}, "Se2": {"Vzz_1e21_V_per_m2": 3.02, "asymmetry": 0.0}, "Se3": {"Vzz_1e21_V_per_m2": 7.48, "asymmetry": 0.47}, "Se4": {"Vzz_1e21_V_per_m2": 6.15, "asymmetry": 0.51}}}, "ground_state": {"method": "r²SCAN", "program": "our DFT code", "energy_above_hull_meV_per_atom": 34, "magnetic_order": "ferromagnetic", "kind_of_order_is_decided_in_this_method": false}, "notes_on_the_results": {"notes": ["In 10²¹ V/m², Vzz comes out as −2.42 (asymmetry 0.00) at Pd1 and −2.31 (asymmetry 0.00) at Pd2. That isn't given as a value, since it's what is left of large parts that cancel, on which our codes have disagreed.", "At Au, a coarser mesh of k-points changes the gradient by 9%.", "By Löwdin's projections in our DFT code, Au's d orbitals hold 9.62 electrons, and dxy + dx²−y² − (dxz + dyz)/2 − dz² is +0.01, with z along the axis of Vzz. These counts move charge from anions to cations, so they compare only between sites with like neighbours, and to about 0.03 electron. A positive imbalance makes Vzz more positive, but uneven p orbitals, which aren't counted, often outweigh it.", "The gradient at Au is less sure than the known error says. Those of linear gold(I) were 11 to 38% too small, and those of square-planar gold(III) up to 1.9 mm/s off, most of all where the measured one is near zero.", "The gradient at Ni is less sure than the known error says. In our repeats of gradients over 0.3 × 10²¹ V/m² that passed our other checks, our DFT code's and VASP's sizes differed by over a quarter at 17 of 48 sites of Ni, against 4% of the sites of most other elements.", "At Ni, Se1, Se2, Se3 and Se4, a coarser mesh of k-points may change the gradient by up to a quarter, or by 0.04 × 10²¹ V/m² where it is small.", "The remaining notes are on the crystal's structure and ground state.", "The magnetic order is undecided, since the lowest states are too close to rank with confidence. DFT often gives a metal weak moments that the real one lacks, so this one's may not be real."]}, "run_times": {"this_property": ["Our DFT code, r²SCAN single point with electric field gradients (14 atoms, 9×9×9 k-mesh, spin-polarised): 1.8 min on 16 vCPUs (Intel Xeon).", "Our DFT code, r²SCAN single point with electric field gradients on a coarser k-mesh as a check (14 atoms, 7×7×7 k-mesh, spin-polarised): 7.2 min on 4 vCPUs (Intel Xeon).", "Our DFT code, r²SCAN single point (14 atoms, 7×7×7 k-mesh, spin-polarised): 2.0 min on 16 vCPUs (Intel Xeon).", "Together these used 90 vCPU-minutes."]}}